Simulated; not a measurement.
{"formula": "ZnGeF6", "space_group": "P-31c", "property": "relaxed structure and formation energy", "method": {"name": "r²SCAN", "program": "dft", "known_error": "On oxides and halides in our tests, it missed measured formation enthalpies by 0.07 eV per atom and volumes by 1% on average. Its competing phases and elements may have used any of our builds. Put on one zero, their energies agreed within 0.13 meV per atom in nine of ten, but about one magnetic run in fifty ended in another state."}, "notes": ["A learned potential took the relaxation's first steps, and DFT finished it. No distortion of lower symmetry was looked for, except any that an order of spins or orbitals brings, so the crystal may be unstable against one.", "The hull is built from a list of measured and predicted phases of these elements, in the same method. Most of those were relaxed by a learned potential and then loosely by DFT, which in a few left the potential's cell as it was.", "The formation energy is relative to hcp Zn, diamond Ge and F₂ molecules.", "The gap of a halide in r²SCAN is typically 25 to 35% too narrow, by our tests."], "values": {"formation_energy_eV_per_atom": -2.644, "energy_above_hull_meV_per_atom": 10, "cohesive_energy_eV_per_atom": 3.97, "band_gap_eV": 5.49, "gap_is_direct": false, "least_direct_gap_eV": 5.51, "density_g_per_cm3": 4.56, "volume_Å3_per_atom": 11.47, "magnetic_order": "none", "dimensions_of_bonding": 3, "is_polar": false, "nearest_neighbours_Å": {"Ge–F": 1.8, "Zn–F": 2.03}, "neighbours": {"Zn": "6 F at 2.03 Å [ZnF₆ octahedron, angles 86 to 99°]", "Ge": "6 F at 1.80 Å [GeF₆ octahedron]", "F": "1 Ge at 1.80 Å and 1 Zn at 2.03 Å (Ge–F–Zn 139°)"}, "shortest_distances_of_other_pairs_Å": {"Zn–Ge": 3.59}, "lowest_mixture_of_other_formulas": [{"formula": "GeF4", "space_group": "Cmce", "share_of_atoms": 0.625, "formation_energy_eV_per_atom": -2.532, "structure_is_from": "our own calculations"}, {"formula": "ZnF2", "space_group": "P4_2/mnm", "share_of_atoms": 0.375, "formation_energy_eV_per_atom": -2.591, "structure_is_from": "the Materials Project"}], "energy_above_that_mixture_meV_per_atom": -90}, "structure": {"cell": {"a": 4.846, "c": 9.027}, "sites": [["Zn", "2c", "1/3", "2/3", 0.25], ["Ge", "2b", 0, 0, 0], ["F", "12i", 0.0189, 0.3124, 0.1157]], "relaxed_in": "r²SCAN", "before_relaxation": {"source": "a calculated one from the Alexandria database", "space_group": "P-31c", "cell": {"a": 4.964, "c": 9.185}, "sites": [["Zn", "2c", "1/3", "2/3", 0.25], ["Ge", "2b", 0, 0, 0], ["F", "12i", 0.0234, 0.3126, 0.1154]]}}, "notes_on_the_results": {"notes": ["Through its 6 F, Zn shares corners with 6 Ge. Through its 6 F, Ge shares corners with 6 Zn.", "The crystal lies 10 meV per atom above another structure of this formula, one built by analogy with a form of ZnSnF₆, in space group R-3. That structure has a formation energy of −2.653 eV per atom and 11.8 Å³ per atom, and is listed with 8 atoms in its primitive cell. On its own mesh of k-points, that structure's gap is 5.5 eV in r²SCAN.", "The GeF₄ in the mixture lies 4 meV per atom below a measured form, which is in space group I-43m (COD 1530188).", "No moments survive from a start with parallel spins.", "The band gap is indirect, from a point near k = (0.67, −0.33, 0.07) to Γ. The least direct gap lies at Γ. Here k is in the reciprocal axes of the conventional cell."]}, "run_times": {"relaxation_and_ground_state": ["The learned potential PET-MAD, first guess at the structure, which DFT may not use (16 atoms): 14 s on 4 vCPUs (AMD EPYC).", "r²SCAN single point, 2 runs (16 atoms): 11 s (75 k-points, spin-polarised) and 12 s (256 k-points) on 4 vCPUs (AMD EPYC).", "r²SCAN relaxation (16 atoms, 75 k-points, 6 steps): 14 s on 4 vCPUs (AMD EPYC).", "r²SCAN single point with band energies, 2 runs (16 atoms, 75 k-points): 10 s (bands at 27 k-points) and 16 s (bands at 69 k-points) on 4 vCPUs (AMD EPYC).", "Together these used 5.1 vCPU-minutes."]}}